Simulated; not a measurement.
{"material": "amorphous Hf₂Si₂O₅N₂", "defect": "Ni in place of Si", "method": "These results are calculated by density functional theory, in the hybrid HSE06 unless a key names another functional. The film is modelled by 6 periodic cells, with no surface, which were chosen from 12 for a low energy, a wide gap and few dangling bonds. First the learned potential PET-MAD-S 1.6 quenched them from the melt at about 70 K/ps, with springs to keep hot anions from pairing. r²SCAN then aged each by keeping whichever of over 100 local disturbances lowered it, and r²SCAN+rVV10 relaxed it to zero stress. Plain r²SCAN then relaxed its atoms once more. Each site is a random Si atom of a cell. The film only relaxes about the defect, and isn't melted or annealed with it, so an impurity that was there during growth may be bonded otherwise. Our plane-wave PAW DFT code relaxed each charge at fixed volume and spin, first in r²SCAN (500 eV) from distorted starts and from the neighbouring charges' structures, and then in HSE06 (450 eV) from the best of those, and at some sites also from the bond that two holes make in the cell with nothing added, at Γ. Spin–orbit coupling and zero-point motion are left out. Charged cells have Kumagai and Oba's correction, and vertical levels that of Gake et al., both in our own code, with the film's dielectric constants from perturbation theory in r²SCAN, at Γ in one to three of its cells. A carrier that is trapped away from the defect gets a point charge of its own, even in a neutral cell. Where such a neutral has one pair and no spin, the defect's point charge is shifted by the dipole of the ions' moves. With a distant carrier the correction is rough, and can be off by more than the error stated below.", "known_error": "In our tests, mostly on vacancies, H and main-group guests in oxides and nitrides, a site's thermodynamic level in HSE06 moved by 0.05 eV in VASP at the same structures (root mean square), by 0.2 in a cell four times as large, and by 0.2 with 60% more starts, which moved a mean of six sites by 0.1. Most hardly moved, and a few by 1 eV or more. Those starts moved HSE06's vertical levels by 0.4 eV, and formation energies in both HSE06 and r²SCAN by 0.2, apart from two sites in Si₃N₄. Where we compared them, HSE06's gaps of such cells lay from about 1.5 eV under measured ones (SiO₂ and AlN) to about 1 over (Nb₂O₅), so whether a level near an edge is in a real film's gap isn't settled.", "check_against_measurements": "We found no measured level of an identified defect in an amorphous nitride. In HSE06, eleven vertical levels in amorphous oxides were 0.9 eV from measured absorption, photoemission and detrapping energies (root mean square), which misses our bar of 0.6, though an absorption also has the attraction that these leave out. The error in a change was 1.2 eV, against 2.1 for predicting none. HSE06's thermodynamic levels in two silicate glasses failed against redox potentials in melts: under 80% of pairs were in order, and changes were worse than predicting none. A melt compensates each charge and these cells don't, and the errors follow the defect's charge, by about 1 eV for each unit.", "definitions": "A level is the Fermi level at which two relaxed charges are equal in energy, whatever barrier lies between them. A vertical level keeps the atoms of its first charge, and has no attraction between electron and hole. Each method's edges are its own highest filled and lowest empty levels of the same cell with nothing added. They can be tail states, and they and the film's own traps can lie on the miscoordinated atoms that a fast quench leaves. U is the level at which a charge gains an electron less that at which it loses one. It is given only at sites where every carrier is on or beside the defect, and the spin on the Ni changes in both steps with no bond between anions made or broken, so its mean needn't be the difference of the mean levels. A carrier counts as spread if under about half of it lies in a sphere of 15 atoms' volume. So small a cell can't hold a shallow, hydrogen-like state. A state with no unpaired electron is spin-restricted. Some vertical levels' final states were also tried with two unpaired electrons, of parallel or opposed spins, and the lowest that is on or beside the defect counts. Each method has its own state of each charge, which is the lowest that it found before any correction, except that one with a spread carrier has to be 0.7 eV lower to count, and one with a carrier trapped elsewhere 0.5 eV. Charges that weren't tried can be lower, as the film itself can trap further carriers. A bond is any contact within 0.45 Å of the covalent radii's sum that no third atom bridges at over 80°. But two cations, or two anions, that have two N or O neighbours in common count as bonded only if they share a filled orbital near the gap. Formation energies have the Fermi level at the method's own valence edge, and exchange atoms with fcc Ni and Si. They leave out what the glass itself gained, where undoing the defect shows a gain. If the Ni held all the change, its formal valence would be the charge plus 4.", "charges_tried": ["+1", "0", "−1", "−2", "−3"], "sites": 6, "levels": [{"charges": "+1/0", "above_valence_edge_in_hse06_ev": null, "below_conduction_edge_in_hse06_ev": null, "above_valence_edge_by_site_in_hse06_ev": [null, 1.53, null, 1.72, 1.73, 1.29], "above_valence_edge_where_all_carriers_are_on_or_beside_the_defect_in_hse06_ev": null, "above_valence_edge_in_r2scan_ev": null, "notes_on_hse06": ["At 1 of the 6 sites there is no value, as at charge +1 and 0 two holes may do better in the bond that they make in the cell with nothing added, which the search didn't settle.", "At 1 of the 6 sites there is no value, as our model of point charges can't reliably place the carriers of charge +1 and 0.", "At 1 of the 6 sites a carrier lies mainly on the film's atoms beyond the defect's first neighbours at charge +1 and 0, in a trap that the film has anyway or that the defect made.", "At 1 of the 6 sites a carrier lies mainly on the film's atoms beyond the defect's first neighbours at charge +1, in a trap that the film has anyway or that the defect made."]}, {"charges": "0/−1", "above_valence_edge_in_hse06_ev": null, "below_conduction_edge_in_hse06_ev": null, "above_valence_edge_by_site_in_hse06_ev": [null, 1.36, null, 1.6, 1.32, 0.9], "above_valence_edge_where_all_carriers_are_on_or_beside_the_defect_in_hse06_ev": null, "above_valence_edge_in_r2scan_ev": null, "notes_on_hse06": ["At 1 of the 6 sites there is no value, as at charge 0 two holes may do better in the bond that they make in the cell with nothing added, which the search didn't settle.", "At 1 of the 6 sites the spin changes on the atoms beside the Ni, and hardly on the Ni itself.", "At 1 of the 6 sites there is no value, as our model of point charges can't reliably place the carriers of charge 0.", "At 1 of the 6 sites a carrier lies mainly on the film's atoms beyond the defect's first neighbours at charge 0, in a trap that the film has anyway or that the defect made."]}, {"charges": "−1/−2", "above_valence_edge_in_hse06_ev": {"mean": 1.72, "standard_deviation": 0.19, "sites": 6}, "below_conduction_edge_in_hse06_ev": {"mean": 2.67, "standard_deviation": 0.35, "sites": 6}, "above_valence_edge_by_site_in_hse06_ev": [1.45, 1.92, 1.54, 1.82, 1.69, 1.88], "above_valence_edge_where_all_carriers_are_on_or_beside_the_defect_in_hse06_ev": {"mean": 1.75, "standard_deviation": 0.19, "sites": 5}, "above_valence_edge_in_r2scan_ev": {"mean": 1.4, "standard_deviation": 0.36, "sites": 6}, "notes_on_hse06": ["At 1 of the 6 sites a carrier lies mainly on the film's atoms beyond the defect's first neighbours at charge −1, in a trap that the film has anyway or that the defect made."]}, {"charges": "−2/−3", "above_valence_edge_in_hse06_ev": {"mean": 3.84, "standard_deviation": 0.5, "sites": 6}, "below_conduction_edge_in_hse06_ev": {"mean": 0.55, "standard_deviation": 0.64, "sites": 6}, "above_valence_edge_by_site_in_hse06_ev": [3.95, 3.98, 3.98, 4.23, 2.84, 4.06], "above_valence_edge_in_r2scan_ev": {"mean": 3.02, "standard_deviation": 0.45, "sites": 6}}, {"charges": "+1/−1", "above_valence_edge_in_hse06_ev": null, "below_conduction_edge_in_hse06_ev": null, "above_valence_edge_by_site_in_hse06_ev": [null, 1.44, null, 1.66, 1.52, 1.09], "above_valence_edge_where_all_carriers_are_on_or_beside_the_defect_in_hse06_ev": {"mean": 1.55, "standard_deviation": 0.15, "sites": 2}, "above_valence_edge_in_r2scan_ev": null, "notes_on_hse06": ["At 2 of the 6 sites a carrier lies mainly on the film's atoms beyond the defect's first neighbours at charge +1, in a trap that the film has anyway or that the defect made.", "At 1 of the 6 sites there is no value, as at charge +1 two holes may do better in the bond that they make in the cell with nothing added, which the search didn't settle.", "At 1 of the 6 sites there is no value, as our model of point charges can't reliably place the carriers of charge +1."]}], "vertical_levels": [{"from_charge": "+1", "to_charge": "0", "above_valence_edge_in_hse06_ev": {"mean": 2.4, "standard_deviation": 0.52, "sites": 2}, "below_conduction_edge_in_hse06_ev": {"mean": 1.84, "standard_deviation": 0.42, "sites": 2}, "above_valence_edge_by_site_in_hse06_ev": [null, 2.04, null, 2.77, null, null], "notes_on_hse06": ["At 4 of the 6 sites there is no value, as a carrier lay away from the defect, the orbital nearest the gap wasn't the defect's, the changed state wasn't found on it, a calculation failed, or a relaxed state is in doubt. Any mean leaves such sites out."]}, {"from_charge": "0", "to_charge": "+1", "above_valence_edge_in_hse06_ev": {"mean": 0.31, "standard_deviation": 0.57, "sites": 2}, "below_conduction_edge_in_hse06_ev": {"mean": 3.93, "standard_deviation": 0.47, "sites": 2}, "above_valence_edge_by_site_in_hse06_ev": [null, -0.09, null, 0.71, null, null], "notes_on_hse06": ["At 4 of the 6 sites there is no value, as a carrier lay away from the defect, the orbital nearest the gap wasn't the defect's, the changed state wasn't found on it, a calculation failed, or a relaxed state is in doubt. Any mean leaves such sites out.", "At 1 of the 6 sites it lies within the valence band."]}, {"from_charge": "0", "to_charge": "−1", "above_valence_edge_in_hse06_ev": null, "below_conduction_edge_in_hse06_ev": null, "above_valence_edge_by_site_in_hse06_ev": [null, 2.36, null, null, null, 1.92], "notes_on_hse06": ["At 4 of the 6 sites there is no value, as a carrier lay away from the defect, the orbital nearest the gap wasn't the defect's, the changed state wasn't found on it, a calculation failed, or a relaxed state is in doubt. Any mean leaves such sites out."]}, {"from_charge": "−1", "to_charge": "0", "above_valence_edge_in_hse06_ev": {"mean": 0.18, "standard_deviation": 0.3, "sites": 4}, "below_conduction_edge_in_hse06_ev": {"mean": 4.17, "standard_deviation": 0.49, "sites": 4}, "above_valence_edge_by_site_in_hse06_ev": [null, 0.5, null, 0.3, -0.21, 0.11], "notes_on_hse06": ["At 2 of the 6 sites there is no value, as a carrier lay away from the defect, the orbital nearest the gap wasn't the defect's, the changed state wasn't found on it, a calculation failed, or a relaxed state is in doubt. Any mean leaves such sites out.", "At 1 of the 6 sites it lies within the valence band."]}, {"from_charge": "−1", "to_charge": "−2", "above_valence_edge_in_hse06_ev": {"mean": 2.94, "standard_deviation": 0.18, "sites": 5}, "below_conduction_edge_in_hse06_ev": {"mean": 1.46, "standard_deviation": 0.35, "sites": 5}, "above_valence_edge_by_site_in_hse06_ev": [2.81, 3.24, null, 2.77, 2.93, 2.94], "notes_on_hse06": ["At 1 of the 6 sites there is no value, as a carrier lay away from the defect, the orbital nearest the gap wasn't the defect's, the changed state wasn't found on it, or a calculation failed. Any mean leaves such sites out."]}, {"from_charge": "−2", "to_charge": "−1", "above_valence_edge_in_hse06_ev": {"mean": 0.7, "standard_deviation": 0.33, "sites": 5}, "below_conduction_edge_in_hse06_ev": {"mean": 3.7, "standard_deviation": 0.54, "sites": 5}, "above_valence_edge_by_site_in_hse06_ev": [0.32, 0.95, null, 0.9, 0.35, 0.97], "notes_on_hse06": ["At 1 of the 6 sites there is no value, as a carrier lay away from the defect, the orbital nearest the gap wasn't the defect's, the changed state wasn't found on it, or a calculation failed. Any mean leaves such sites out."]}, {"from_charge": "−2", "to_charge": "−3", "above_valence_edge_in_hse06_ev": {"mean": 5.0, "standard_deviation": 0.03, "sites": 2}, "below_conduction_edge_in_hse06_ev": {"mean": -0.54, "standard_deviation": 0.26, "sites": 2}, "above_valence_edge_by_site_in_hse06_ev": [null, null, 5.03, null, 4.98, null], "notes_on_hse06": ["At 4 of the 6 sites there is no value, as a carrier lay away from the defect, the orbital nearest the gap wasn't the defect's, the changed state wasn't found on it, or a calculation failed. Any mean leaves such sites out.", "At 2 of the 6 sites it lies within the conduction band."]}, {"from_charge": "−3", "to_charge": "−2", "above_valence_edge_in_hse06_ev": {"mean": 2.55, "standard_deviation": 0.56, "sites": 6}, "below_conduction_edge_in_hse06_ev": {"mean": 1.84, "standard_deviation": 0.69, "sites": 6}, "above_valence_edge_by_site_in_hse06_ev": [2.61, 2.57, 2.72, 3.22, 1.51, 2.67]}], "u_by_charge_in_hse06_ev": {"−1": null, "−2": {"mean": 2.06, "standard_deviation": 0.54, "sites": 5}}, "states_in_hse06": [{"charge": "+1", "sites_by_where_its_carriers_lie": null, "sites_where_it_is_the_lowest_of_the_charges_tried_somewhere_in_the_gap": 4, "sites_where_the_lowest_charge_is_unknown_as_one_has_no_energy": 2, "sites_by_unpaired_electrons": null, "sites_by_element_with_most_spin": null, "sites_with_a_new_bond_between_anions": null, "spin_on_the_added_Ni_where_the_state_has_unpaired_electrons": null, "bonds_of_the_added_Ni": null, "formation_energy_in_r2scan_ev": null}, {"charge": "0", "sites_by_where_its_carriers_lie": null, "sites_where_it_is_the_lowest_of_the_charges_tried_somewhere_in_the_gap": 0, "sites_where_the_lowest_charge_is_unknown_as_one_has_no_energy": 2, "sites_by_unpaired_electrons": null, "sites_by_element_with_most_spin": null, "sites_with_a_new_bond_between_anions": null, "spin_on_the_added_Ni_where_the_state_has_unpaired_electrons": null, "bonds_of_the_added_Ni": null, "formation_energy_in_r2scan_ev": null}, {"charge": "−1", "sites_by_where_its_carriers_lie": {"on or beside the defect": 5, "some trapped elsewhere in the film": 1}, "sites_where_it_is_the_lowest_of_the_charges_tried_somewhere_in_the_gap": 4, "sites_where_the_lowest_charge_is_unknown_as_one_has_no_energy": 2, "sites_by_unpaired_electrons": {"1": 4, "3": 2}, "sites_by_element_with_most_spin": {"Ni": 6}, "the_guests_spin_and_bonds_are_of": "the 5 of these sites with no carrier elsewhere", "spin_on_the_added_Ni_where_the_state_has_unpaired_electrons": {"mean": 1.2, "standard_deviation": 0.41, "sites": 5}, "bonds_of_the_added_Ni": {"N": {"mean_number": 2.6, "mean_length_angstrom": 1.93}, "O": {"mean_number": 2.2, "mean_length_angstrom": 1.97}}, "formation_energy_in_r2scan_ev": {"mean": 6.74, "standard_deviation": 0.6, "sites": 6}}, {"charge": "−2", "sites_by_where_its_carriers_lie": {"on or beside the defect": 6}, "sites_where_it_is_the_lowest_of_the_charges_tried_somewhere_in_the_gap": 4, "sites_where_the_lowest_charge_is_unknown_as_one_has_no_energy": 2, "sites_by_unpaired_electrons": {"2": 6}, "sites_by_element_with_most_spin": {"Ni": 6}, "spin_on_the_added_Ni_where_the_state_has_unpaired_electrons": {"mean": 1.68, "standard_deviation": 0.05, "sites": 6}, "bonds_of_the_added_Ni": {"N": {"mean_number": 2.3, "mean_length_angstrom": 2.02}, "O": {"mean_number": 1.8, "mean_length_angstrom": 1.99}}, "formation_energy_in_r2scan_ev": {"mean": 8.14, "standard_deviation": 0.66, "sites": 6}}, {"charge": "−3", "sites_by_where_its_carriers_lie": {"on or beside the defect": 6}, "sites_where_it_is_the_lowest_of_the_charges_tried_somewhere_in_the_gap": 4, "sites_where_the_lowest_charge_is_unknown_as_one_has_no_energy": 2, "sites_by_unpaired_electrons": {"1": 6}, "sites_by_element_with_most_spin": {"Ni": 6}, "spin_on_the_added_Ni_where_the_state_has_unpaired_electrons": {"mean": 0.96, "standard_deviation": 0.04, "sites": 6}, "bonds_of_the_added_Ni": {"N": {"mean_number": 2.0, "mean_length_angstrom": 2.0}, "O": {"mean_number": 1.3, "mean_length_angstrom": 2.01}, "Hf": {"mean_number": 0.2, "mean_length_angstrom": 2.91}}, "formation_energy_in_r2scan_ev": {"mean": 11.16, "standard_deviation": 0.75, "sites": 6}}], "film": {"cells": 6, "atoms_in_a_cell": {"Hf": 20, "N": 20, "O": 50, "Si": 20}, "atoms_of_all_its_cells_by_number_of_bonds_in_r2scan": {"Hf": {"4": 2, "5": 24, "6": 61, "7": 29, "8": 3, "9": 1}, "N": {"3": 69, "4": 50, "5": 1}, "O": {"2": 114, "3": 172, "4": 14}, "Si": {"4": 116, "5": 4}}, "density_in_r2scan_rvv10_g_per_cm3": 6.23, "static_dielectric_constant_in_r2scan": 11.96, "electronic_dielectric_constant_in_r2scan": 3.82, "gap_in_hse06_ev": 4.39, "gap_in_r2scan_ev": 3.43, "cells_found_to_trap_one_hole_stably_with_nothing_added_in_hse06": "6 of 6", "level_of_that_hole_above_valence_edge_in_hse06_ev": {"mean": 0.72, "standard_deviation": 0.17, "sites": 6}, "cells_found_to_trap_one_electron_stably_with_nothing_added_in_hse06": "6 of 6", "level_of_that_electron_above_valence_edge_in_hse06_ev": {"mean": 3.81, "standard_deviation": 0.25, "sites": 6}}, "run_times": ["a batch of r²SCAN relaxations in our DFT code, 162 runs (110 atoms): 11 to 1,611 s each on 16 vCPUs (AMD EPYC, Intel Xeon).", "a batch of HSE06 relaxations in our DFT code, 60 runs (110 atoms): 49 to 4,404 s each on 16 vCPUs (AMD EPYC, Intel Xeon).", "a batch of HSE06 single points in our DFT code, 6 runs (110 atoms): 536 to 739 s each on 16 vCPUs (AMD EPYC).", "a further r²SCAN relaxation in our DFT code, 4 runs (110 atoms): 68 to 198 s each on 8 vCPUs (Intel Xeon).", "a further HSE06 relaxation in our DFT code, 15 runs (110 atoms): 195 to 1,251 s each on 8 vCPUs (Intel Xeon).", "a further r²SCAN relaxation in our DFT code, 2 runs (110 atoms): 47 to 122 s each on 16 vCPUs (Intel Xeon).", "a further HSE06 single point in our DFT code, 7 runs (110 atoms): 193 to 586 s each on 8 vCPUs (Intel Xeon).", "a further r²SCAN relaxation in our DFT code, 13 runs (110 atoms): 261 to 463 s each on 4 vCPUs (Intel Xeon).", "a further HSE06 relaxation in our DFT code, 7 runs (110 atoms): 115 to 677 s each on 16 vCPUs (Intel Xeon).", "a further HSE06 single point in our DFT code, with no result (110 atoms): 13,500 s on 8 vCPUs (Intel Xeon).", "a further r²SCAN relaxation in our DFT code, 2 runs (110 atoms): 300 to 413 s each on 5 vCPUs (Intel Xeon).", "a further r²SCAN relaxation in our DFT code (110 atoms): 306 s on 6 vCPUs (Intel Xeon)."]}